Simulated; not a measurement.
{"formula": "Cs2CoMnS4", "space_group": "Fddd", "property": "relaxed structure and formation energy", "method": {"name": "r²SCAN+rVV10", "program": "dft"}, "notes": ["A learned potential took the relaxation's first steps, and DFT finished it. No distortion of lower symmetry was looked for, except any that an order of spins or orbitals brings, so the crystal may be unstable against one.", "The hull is built from a list of measured and predicted phases of these elements, in the same method. Most of those were relaxed by a learned potential and then loosely by DFT, which in a few left the potential's cell as it was.", "In our tests the cohesive energies of 22 transition metals missed by 0.4 eV per atom on average, and a compound carries its elements' errors in proportion.", "r²SCAN's large moments can open a gap in a chalcogenide or pnictide of Fe, Co or Ni that is really a metal, as FeSe is, though a real gap may also be over twice as wide.", "r²SCAN+rVV10 can choose the wrong magnetic order, or give one to a crystal that really has none."], "structure": {"origin_choice": 2, "cell": {"a": 5.381, "b": 13.92, "c": 24.098}, "sites": [["Cs", "16g", 0.125, 0.125, 0.4474], ["Co", "8a", 0.125, 0.125, 0.125], ["Mn", "8b", 0.125, 0.125, 0.625], ["S", "32h", 0.1287, 0.2849, 0.9263]], "relaxed_in": "r²SCAN+rVV10", "before_relaxation": {"source": "a calculated one from the Alexandria database", "space_group": "Fddd", "origin_choice": 2, "cell": {"a": 5.31, "b": 14.275, "c": 24.899}, "sites": [["Cs", "16g", 0.125, 0.125, 0.4491], ["Co", "8a", 0.125, 0.125, 0.125], ["Mn", "8b", 0.125, 0.125, 0.625], ["S", "32h", 0.1211, 0.2877, 0.9241]]}}, "values": {"formation_energy_eV_per_atom": -1.058, "energy_above_hull_meV_per_atom": 5, "cohesive_energy_eV_per_atom": 3.85, "band_gap_eV": 0.1, "gap_is_direct": false, "least_direct_gap_eV": 0.27, "density_g_per_cm3": 3.74, "volume_Å3_per_atom": 28.21, "magnetic_order": "ferrimagnetic", "kind_of_order_is_decided_in_this_method": true, "net_moment_μB_per_formula_unit": 0.0, "dimensions_of_bonding": 3, "is_polar": false, "nearest_neighbours_Å": {"Co–S": 2.2, "Mn–S": 2.23, "Cs–S": 3.51}, "neighbours": {"Cs": "8 S at 3.51 to 3.72 Å", "Co": "4 S at 2.20 Å and 2 Mn at 2.69 Å [CoS₄ tetrahedron]", "Mn": "4 S at 2.23 Å and 2 Co at 2.69 Å [MnS₄ tetrahedron, angles 104 to 113°]", "S": "1 Co at 2.20 Å, 1 Mn at 2.23 Å (Co–S–Mn 75°) and 4 Cs at 3.51 to 3.72 Å"}, "lowest_mixture_of_other_formulas": [{"formula": "Cs2Mn3S4", "space_group": "Ibam", "share_of_atoms": 0.375, "formation_energy_eV_per_atom": -1.342, "structure_is_from": "the Materials Project"}, {"formula": "Cs2S3", "space_group": "Cmc2_1", "share_of_atoms": 0.278, "formation_energy_eV_per_atom": -1.021, "structure_is_from": "the Materials Project"}, {"formula": "Cs2Co3S4", "space_group": "Ibam", "share_of_atoms": 0.25, "formation_energy_eV_per_atom": -0.863, "structure_is_from": "the Materials Project"}, {"formula": "Co3S4", "space_group": "Fd-3m", "share_of_atoms": 0.097, "formation_energy_eV_per_atom": -0.559, "structure_is_from": "the Materials Project"}], "energy_above_that_mixture_meV_per_atom": -1}, "notes_on_the_results": {"notes": ["Through its 4 S, Co shares edges with 2 Mn. Through its 4 S, Mn shares edges with 2 Co. That count leaves out Cs.", "The formation energy is relative to bcc Cs, ferromagnetic fcc Co (lower in r²SCAN+rVV10 than its usual form), antiferromagnetic δ-Mn (lower in r²SCAN+rVV10 than its usual form) and orthorhombic S₈.", "The crystal lies 5 meV per atom above another structure of this formula, one from our own calculations in space group Imm2. That structure has a formation energy of −1.063 eV per atom and 27.8 Å³ per atom, and is listed with 8 atoms in its primitive cell. On its own mesh of k-points, that structure's gap is 0.3 eV in r²SCAN+rVV10 (a full calculation may find another magnetic order, and a gap that differs by about 1 eV).", "The relaxed crystal is itself among the listed phases, one from Alexandria.", "The band gap is indirect, from a point near k = (0.5, 0.03, 0.05) to Γ. Both edges of the gap belong to the spin of the negative moments. The least direct gap within one spin lies at a point near k = (0.5, 0.03, 0.05). Here k is in the reciprocal axes of the conventional cell."], "on_the_method": {"known_error": "On compounds with a large volume per atom in our tests, it missed measured formation enthalpies by 0.06 eV per atom and volumes by 1.7% on average. Its competing phases and elements may have used any of our builds. Put on one zero, their energies agreed within 0.13 meV per atom in nine of ten, but about one magnetic run in fifty ended in another state."}}, "run_times": {"relaxation_and_ground_state": ["The learned potential PET-OMat, first guess at the structure, which DFT may not use (16 atoms): 8 s on 4 vCPUs (AMD EPYC).", "r²SCAN+rVV10 single point, 2 runs (16 atoms, 20 k-points, spin-polarised): 25 to 73 s each on 4 vCPUs (Intel Xeon).", "r²SCAN+rVV10 single point, 34 runs: from 8 s (16 atoms, 160 k-points, spin-polarised, light settings) to 55 s (32 atoms, 80 k-points, spin-polarised, light settings) on 16 vCPUs (AMD EPYC), summing to 15 min.", "r²SCAN+rVV10 relaxation, 5 runs (spin-polarised): from 24 s (16 atoms, 80 k-points, 7 steps) to 4.1 min (32 atoms, 24 k-points, 13 steps) on 16 vCPUs, summing to 6.4 min.", "r²SCAN+rVV10 single point with band energies, 3 runs (16 atoms, 80 k-points, spin-polarised): from 11 s (bands at 22 k-points) to 36 s (bands at 74 k-points) on 16 vCPUs (AMD EPYC), summing to 71 s.", "Together these used 6.1 vCPU-hours."]}}